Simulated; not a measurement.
{"formula": "La2VN3", "space_group": "Immm", "property": "band gap", "method": {"name": "HSE06, without phonons or spin–orbit coupling", "program": "dft", "known_error": "In our tests on 44 magnetic insulators of 3d metals, HSE06 missed the measured gap, mostly an edge of absorption, by 0.7 eV on average, and was usually too wide."}, "notes": ["Whether the gap is direct is judged in the zone of the magnetic cell, which is twice as large as the crystal's primitive cell and folds its bands.", "HSE06 can open a false gap in a magnetic chalcogenide, pnictide or intermetallic compound of V, Cr, Fe, Co or Ni that is really a metal, or make a real gap far too wide: in one of our tests three times the measured one.", "The remaining notes are on the crystal's structure and ground state.", "r²SCAN can give a metal moments that are too large, or that the real one lacks, and can choose the wrong order."], "caution": "The crystal's structure or ground state is in some doubt; see the notes after the results.", "structure": {"cell": {"a": 3.634, "b": 3.921, "c": 12.886}, "sites": [["La", "4i", 0, 0, 0.3548], ["V", "2a", 0, 0, 0], ["N", "2d", 0.5, 0, 0.5], ["N", "4i", 0, 0, 0.1524]], "relaxed_in": "r²SCAN", "starting_structure": "a calculated one, made by putting other elements into a structure from the Materials Project or the Crystallography Open Database and relaxing it with the learned potential PET-OMat"}, "values": {"band_gap_eV": 0.3, "gap_type": "indirect", "least_direct_gap_eV": 0.48, "sizes_of_the_largest_moments_within_atomic_spheres_μB": {"V": 0.86, "N": 0.14}}, "ground_state": {"method": "r²SCAN", "program": "dft", "energy_above_hull_meV_per_atom": 62, "band_gap_eV": 0.0, "magnetic_order": "antiferromagnetic"}, "notes_on_the_results": {"notes": ["The remaining notes are on the crystal's structure and ground state.", "The crystal lies 62 meV per atom above another structure of this formula, one built by analogy with a form of Sr₂VN₃, in space group C2/c.", "The ground state's bands, in r²SCAN, touch or overlap only slightly, and that functional can close a real gap."]}, "run_times": {"this_property": ["HSE06 single point with band energies, 3 runs (12 atoms, 96 k-points, spin-polarised): from 69 s (bands at 9 k-points) to 2.0 min (bands at 3 k-points) on 16 vCPUs, summing to 5.0 min.", "PBEsol+U single point, 4 runs (12 atoms, 16 k-points, spin-polarised): 5 to 19 s each on 4 vCPUs (Intel Xeon), summing to 47 s.", "PBEsol+U search for the lowest filling of the orbitals (12 atoms, 16 k-points, spin-polarised, light settings): 41 s on 4 vCPUs (Intel Xeon).", "HSE06 single point (12 atoms, 96 k-points, spin-polarised): 2.2 h on 16 vCPUs (AMD EPYC).", "Together these used 37 vCPU-hours."]}}